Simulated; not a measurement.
{"formula": "RbEu(SeO4)2", "space_group": "C2/m", "property": "effective masses", "method": {"name": "r²SCAN without spin–orbit coupling or phonons, as the bare bands' conductivity masses, averaged over each edge's carriers at 300 K", "program": "The DFT code and BoltzTraP2 26.3.1"}, "notes": ["A carrier's mass is the harmonic mean over directions.", "The distance to the next band is the least at one k-point, among the states within 0.1 eV of the edge.", "A density-of-states mass is that of one band with both spins which would hold as many carriers.", "Spin–orbit coupling on its heavy atoms can change the masses markedly.", "The moments are held in their order, which a real crystal may have lost at 300 K. Another order, even of nearly the same energy, can halve or double a heavy mass.", "Values are capped at 50 mₑ. A heavier mass is only rough, and the interpolation's noise can make it far too light.", "Coordinates of k are in the reciprocal axes of the conventional cell.", "The remaining notes are on the crystal's structure and ground state.", "r²SCAN puts Eu's filled 4f levels too high, which narrows the gap of a compound of divalent Eu or closes it, and its volume can be 5% too small. It also binds trivalent Eu too weakly, by about 0.6 eV for each Eu atom beyond its usual error, in our test against measurement.", "Beside the open 4f shell of trivalent Ce, Eu or Yb, the gap in r²SCAN usually opens at the 4f levels, and was 4 to 8 times too narrow in our tests on five oxides.", "r²SCAN can choose the wrong magnetic order, or give one to a crystal that really has none."], "caution": "Some of these results are doubtful; see the notes after them.", "values": {"electron_mass_mₑ": 29, "electron_masses_by_direction_mₑ": {"along b": 16, "along a": 24, "normal to the ab plane": "over 50"}, "electron_density_of_states_mass_mₑ": 9.4, "effective_density_of_conduction_states_at_300_K_per_cm3": 7.2e+20, "conduction_bottom_at": "zone-boundary point k = (0, 0, 0.5)", "distance_to_the_next_conduction_band_of_its_spin_eV": 3.79, "distance_to_the_conduction_bottom_of_the_other_spin_eV": 3.84, "hole_mass_mₑ": 11, "hole_masses_by_direction_mₑ": {"along b": 7.4, "at 3° from a": 7.8, "at 3° from the normal to the ab plane": "over 50"}, "hole_density_of_states_mass_mₑ": 6.4, "effective_density_of_valence_states_at_300_K_per_cm3": 4e+20, "valence_top_at": "zone-boundary point k = (1, 0, −0.5)", "distance_to_the_next_valence_band_of_its_spin_eV": 0.02, "distance_to_the_valence_top_of_the_other_spin_eV": 0.36}, "structure": {"cell": {"a": 8.916, "b": 5.832, "c": 8.615, "beta": 93.6}, "sites": [["Rb", "2a", 0, 0, 0], ["Eu", "2c", 0, 0, 0.5], ["Se", "4i", 0.3785, 0, 0.7194], ["O", "4i", 0.2498, 0, 0.5729], ["O", "4i", 0.3116, 0, 0.8893], ["O", "8j", 0.0165, 0.2695, 0.3025]], "relaxed_in": "r²SCAN", "starting_structure": "a guess, made by putting other elements into another crystal's structure, and relaxing or resizing it with learned potentials"}, "ground_state": {"method": "r²SCAN", "program": "dft", "energy_above_hull_meV_per_atom": 0, "magnetic_order": "ferromagnetic", "kind_of_order_is_decided_in_this_method": false}, "notes_on_the_results": {"notes": ["Electrons, whose edge lies at the zone-boundary point k = (0, 0, 0.5): 16.4 mₑ along b, 24.4 along a and 640 normal to the ab plane, with a harmonic mean of 29.0. Their density-of-states mass, that of one band with both spins which would hold as many carriers as all their valleys do, is 9.35 mₑ. At the edge's own wavevector, the next band of its spin lies 4.24 eV higher. Among the states within 0.1 eV of the edge, that vertical distance falls to about 3.79 eV. The other spin's edge lies about 3.84 eV higher.", "Holes, whose edge lies at the zone-boundary point k = (1, 0, −0.5): 7.39 mₑ along b, 7.75 at 3° from a and 84 at 3° from the normal to the ab plane, with a harmonic mean of 10.9. Their density-of-states mass, that of one band with both spins which would hold as many carriers as all their valleys do, is 6.36 mₑ. At the edge's own wavevector, the next band of its spin lies 0.30 eV lower. Among the states within 0.1 eV of the edge, that vertical distance falls to about 0.02 eV. The other spin's edge lies about 0.36 eV lower.", "HSE06 puts the valence top at zone-boundary point k = (0, 0, 0.5), so the holes' masses may differ from these.", "The gap of these bands, 0.70 eV, is well under HSE06's, 3.47, so their edges may be other states than the real ones, or have other shapes.", "The remaining notes are on the crystal's structure and ground state.", "Its Eu has a moment of about 6 μB, which marks it as trivalent, or nearly so. The real trivalent ion has no moment in its ground state, since its orbital moment, which is left out here, cancels its spin. r²SCAN also puts its one empty majority-spin 4f level at or just above the Fermi level, which closes any real gap or makes it far too narrow.", "The magnetic order is undecided, since the lowest states are too close to rank with confidence."], "on_the_method": {"known_error": "We have no test on magnets or on bands as narrow as its electrons' and holes', whose masses depend strongly on the functional, and whose real carriers often hop as small polarons."}}, "run_times": {"this_property": ["r²SCAN single point with band energies, 5 runs (12 atoms, 196 k-points, spin-polarised): from 12 s (bands at 10 k-points) to 31 s (bands at 320 k-points) on 16 vCPUs (AMD EPYC), summing to 97 s.", "BoltzTraP2, band interpolation and Boltzmann transport (12 atoms, 10 bands, 349 irreducible k-points): 7 s on 4 vCPUs (AMD EPYC).", "Together these used 26 vCPU-minutes."]}}